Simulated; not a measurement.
{"formula": "RbTh2(PO4)3", "space_group": "C2/c", "property": "electric field gradients and quadrupole couplings", "method": {"name": "r²SCAN", "program": "dft", "known_error": "In our tests on 74 crystals, 83 quadrupole couplings of various elements lay typically 10% from the measured ones, and within 25% four times in five, though small ones can be far off."}, "notes": ["The gradients are for atoms at rest. Vzz is the tensor's principal value of largest size. A coupling is the size of eQVzz/h, for the isotope's tabulated quadrupole moment Q (Stone, IAEA, INDC(NDS)-0833, 2021). A site's number counts its element's sites in the structure's order.", "Spin–orbit coupling is left out, which can move the gradients at and beside Th. In our tests it moved some heavy elements' by next to nothing, and Bi's in Bi₂Se₃ by over half.", "We haven't compared a gradient at Th with measurement, so the known error doesn't cover it.", "The remaining notes are on the crystal's structure and ground state.", "The gap in r²SCAN is typically 20 to 30% too narrow, by our tests."], "caution": "Some of these results are doubtful; see the notes after them.", "structure": {"cell": {"a": 17.826, "b": 6.913, "c": 8.164, "beta": 102.45}, "sites": [["Rb", "4e", 0, 0.0947, 0.25], ["Th", "8f", 0.1542, 0.4067, 0.0331], ["P", "4e", 0, 0.5957, 0.25], ["P", "8f", 0.1915, 0.0899, 0.6822], ["O", "8f", 0.0264, 0.2841, 0.9099], ["O", "8f", 0.0715, 0.47, 0.2443], ["O", "8f", 0.1444, 0.0953, 0.1517], ["O", "8f", 0.1547, 0.2546, 0.5697], ["O", "8f", 0.2035, 0.1518, 0.8701], ["O", "8f", 0.224, 0.4496, 0.3302]], "relaxed_in": "r²SCAN", "starting_structure": "a calculated one from the Materials Project"}, "values": {"sites": {"Rb": {"Vzz_1e21_V_per_m2": 5.51, "asymmetry": 0.17, "Vzz_axis": "at 89° to its shortest bond (to O)", "isotope": "87Rb", "quadrupole_coupling_size_MHz": 17.8, "highest_NQR_line_MHz": 8.93}, "Th": {"Vzz_1e21_V_per_m2": -24.7, "asymmetry": 0.58, "isotope": "229Th", "quadrupole_coupling_size_MHz": 1856, "highest_NQR_line_MHz": 526}, "P1": {"Vzz_1e21_V_per_m2": -1.9, "asymmetry": 0.06}, "P2": {"Vzz_1e21_V_per_m2": 2.35, "asymmetry": 0.86}, "O1": {"Vzz_1e21_V_per_m2": 7.16, "asymmetry": 0.1, "isotope": "17O", "quadrupole_coupling_size_MHz": 4.43, "highest_NQR_line_MHz": 1.33}, "O2": {"Vzz_1e21_V_per_m2": 7.73, "asymmetry": 0.24, "isotope": "17O", "quadrupole_coupling_size_MHz": 4.78, "highest_NQR_line_MHz": 1.42}, "O3": {"Vzz_1e21_V_per_m2": 8.89, "asymmetry": 0.22, "isotope": "17O", "quadrupole_coupling_size_MHz": 5.5, "highest_NQR_line_MHz": 1.64}, "O4": {"Vzz_1e21_V_per_m2": 8.74, "asymmetry": 0.08, "isotope": "17O", "quadrupole_coupling_size_MHz": 5.41, "highest_NQR_line_MHz": 1.62}, "O5": {"Vzz_1e21_V_per_m2": 7.93, "asymmetry": 0.56, "isotope": "17O", "quadrupole_coupling_size_MHz": 4.91, "highest_NQR_line_MHz": 1.4}, "O6": {"Vzz_1e21_V_per_m2": 8.22, "asymmetry": 0.53, "isotope": "17O", "quadrupole_coupling_size_MHz": 5.09, "highest_NQR_line_MHz": 1.45}}}, "ground_state": {"method": "r²SCAN", "program": "dft", "energy_above_hull_meV_per_atom": 0, "magnetic_order": "none"}, "notes_on_the_results": {"notes": ["Where the asymmetry is near 1, Vzz's sign and axis say little."]}, "run_times": {"this_property": ["r²SCAN single point with electric field gradients (36 atoms, 100 k-points): 15 s on 16 vCPUs (AMD EPYC)."]}}